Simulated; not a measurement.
{"film": "amorphous In–Ga oxide (In:Ga = 3:1)", "defect": "a doubly ionised oxygen vacancy", "series": "Oxygen vacancies in whole cells of amorphous In–Ga–Zn oxides, from film to film", "method": "Plane-wave PAW DFT in our DFT code, at the one k-point (¼, ¼, ¼) and at the film's own fixed lattice. r²SCAN found the structures, with the middle of a smooth cutoff at 330 eV in the searches and then at 540 eV. HSE06, DD-PBE0 and HISS are single points at those structures, at 510 eV. DD-PBE0 has 1/ε∞ = 0.255 of exact exchange, by the film's calculated ε∞, and HISS is a double range-separated hybrid. An even number of electrons was relaxed without spin, and then tested for a lower magnetic state in r²SCAN, but not in the hybrids. \"HSE06, relaxed\" has each structure converged again in HSE06. The search alone was at the k-point (½, ½, ½). A site is named by the metals about its O in the perfect film. A vacancy's site is the O's place that is left over when all O are matched to those by the least movement. The vacancy was relaxed at every O, and again with each near O halfway into it. Further starts came from a learned potential, which relaxed nine hard shakes at every O, and annealed the 16 lowest sites for 16 ps at up to 900 K. The neutral vacancy was relaxed at every O and about the lowest ionised forms, with metals drawn together, but had no anneal of its own, which may raise the level. A neutral form counts only if it keeps its electrons, though one that gives them to the conduction band may lie lower. A minimum or a hop wasn't kept if its atoms that move over 0.5 Å (16 or more, for a neutral form) form a chain across the cell, and so join their own images. A glass can relax for good when it's disturbed. So at low or limiting minima the defect was undone and the film relaxed, and any gain of over 0.05 eV was added back there, and at each minimum that is nearer to that film than to the first. That test can miss a gain, so a low site may still owe some of its depth to one. It can also find a gain that a form hadn't taken, which puts that form too high. A vacancy's O was put back in its own place and in other holes, 24 of them for the lowest sites. A minimum's chain across the cell was counted from the first film. But once the search had ended, up to two refused minima of charge +2 were tested further, if they lay over 0.05 eV under the lowest and had no chain as counted from a film that had relaxed for good. Each was kept if it stayed that low after more tests for a gain, and also after allowing for its change against plain vacancies in a cell four times as large. A gain that those tests found was also added back at any kept minimum that is nearer to its film than to every earlier one. The table's energies are r²SCAN single points at 540 eV on the search's structures. An O's lowest minimum may also be one that the search for hops came upon, and the low sites were searched hardest. The cell's lowest were relaxed again at 540 eV. A linear fit of ours, of the hybrids' energies to interatomic distances, then picked any further minima of charge +2 that a hybrid might put under the lowest, and up to three of those were converged too. One was passed over if it lay in another relaxed film, or if its own or a neighbour's undoing showed a gain in r²SCAN, or by that fit one of over half its depth in a hybrid. No value is the fit's. A formation energy has the Fermi level at the same method's conduction edge, with the atoms at rest, counts O from ½O₂ and H from ½H₂, and has Kumagai and Oba's correction for a charge's images, as the mean over the cell's converged structures at that charge. The level is the Fermi level at which the lowest forms that were found at the two charges tie, wherever they lie in the cell. It's counted from that edge, so one in the gap is negative. Lengths, charges and harmonic wavenumbers are r²SCAN's. In, Ga and Zn count as bonded to O within 2.65, 2.35 and 2.5 Å, and to H within 2.45, 2.2 and 2.25. A bond to O is broken or made if it passes that by 0.15 Å on both sides.", "film's_making": "The film is modelled by 8 cubic, periodic and stoichiometric cells of 180 atoms, with no surface and no hydrogen of their own. A learned potential cooled each from a melt, at 10 K/ps from 1,900 to 700 K, at no pressure. r²SCAN relaxed the cells to zero pressure, though a cube keeps a shear stress of about 1 GPa, and aged them: it put a vacancy (neutral, and +2) or a proton at each O, or a hydride beside each metal atom, relaxed, undid that and relaxed again, and kept any form that was over 0.04 eV lower with no O–O or metal–metal bond. A wider search can still find lower ones. A sputtered or ALD film isn't made so, and its structure may differ.", "known_errors": "In six cells of different compositions, r²SCAN's search for the ionised vacancy went on with more starts at every O, about 65% more hops and a longer anneal at 1,000 K, which lowered the lowest site in two, by 0.05 and 0.15 eV (2 and 10% of the long-range barrier). None of those cells was of lowered density. A minimum that is nearer to several relaxed films than to the first takes the greatest of their gains, which may be too much. At the search's own sites every method takes r²SCAN's gain, which the lowest has in about a third of the cells. Some of a site's depth in a hybrid may be a gain of the film's that r²SCAN lacks. The remaining tests were of defects at single sites in such films. Forms in five compositions were relaxed again in cells eight times as large, in r²SCAN at the lower cutoff and with no new search. Some bare vacancies then gave their electrons to the band, and fell by 0.4 to 1.5 eV (30% of r²SCAN's gap or more), so the small cell can hold forms that a film wouldn't. They were all three neutral ones whose filled level lay within 0.3 eV of the conduction edge, three of 13 from there to 0.7, and seven of nine at +1 within 0.6, but none of 13 deeper forms. With electrons kept at the defect, 39 levels moved by 0.05 eV (root mean square; 4% of that gap), and 81 formation energies by 0.06, but 20 others, in which more than five atoms move over 0.5 Å, by 0.18 (15%). At the same structures, 16 r²SCAN levels differed in VASP by 0.04 eV, and 40 formation energies by 0.07 (root mean squares; 3 and 5% of the gap). From each method's conduction edge, 29 levels lay on average 0.57 eV higher in r²SCAN than in the RPA with G₀W₀'s edge, and 0.40 higher in HSE06 (19 and 14% of G₀W₀'s gap). DD-PBE0's and HISS's differed from the RPA's by 2 and 5% of it (root mean squares), though their gaps are 17% wider.", "lab_check": "We found no measured thermodynamic level or formation energy of this defect in an amorphous film, so those and their trends with composition are unchecked. In crystalline ZnO, each method makes the vacancy deep, with no stable +1 charge, as is observed. Its filled level's depth there was 32% (1.0 eV) less than its absorption peak's energy in HSE06, which misses our bar of 0.8 eV, and 9 to 11% less in DD-PBE0 and HISS. With no bar set, 53 neutral vacancies' filled levels in amorphous InGaZnO₄ were compared with the mean optical depths of states in two sorts of transistor, which were put down to vacancies only by comparison with DFT. On average HSE06's were 17 and 31% too shallow, DD-PBE0's 36 and 13% too deep, and HISS's within 15%. HSE06's gap of amorphous InGaZnO₄ is 21% under measured ones, and DD-PBE0's and HISS's are 8 to 9% over.", "cell": {"name": "cell 8", "atoms": "In54 Ga18 O108", "side_Å": 13.25, "film's_density_g/cm³": 6.51, "defects_per_cm³": "4e+20"}, "table_in_r²SCAN": {"columns": "the O that was taken out and its metals; after a plain relaxation, the O whose place is vacant, the furthest move of an atom in Å and the energy; and the energy of the lowest minimum that was found with the first O's place vacant. Energies are in eV, over the table's lowest.", "rows": ["72 In2Ga 72 0.8 2.26 2.15", "73 In4 73 0.5 2.29 2.14", "74 In2Ga2 74 0.5 2.08 2.08", "75 In3 75 0.8 1.09 0.80", "76 In2Ga 76 1.0 2.15 2.14", "77 In2Ga 77 0.6 1.74 1.51", "78 In2Ga2 78 0.6 1.02 1.02", "79 In3Ga 79 0.7 1.29 1.29", "80 In2Ga 80 0.5 1.55 1.55", "81 In4 81 0.9 2.81 2.81", "82 In3Ga 82 0.8 0.31 0.23", "83 In3 105 3.5 0.87 3.06", "84 In3Ga 84 0.6 2.02 2.02", "85 In2Ga 85 0.5 0.31 0.08", "86 In3Ga 86 0.8 1.86 0.75", "87 In3 87 0.4 1.41 1.03", "88 In4 75 2.6 1.09 2.63", "89 In3 89 0.7 2.05 2.05", "90 In4 110 2.3 1.01 0.26", "91 In3Ga 105 2.4 0.87 none", "92 In3Ga 92 0.4 2.05 2.05", "93 In4 93 1.3 2.33 2.33", "94 In4 94 0.8 2.19 2.19", "95 In2Ga 95 0.8 2.34 1.25", "96 In2Ga 96 0.8 1.10 1.10", "97 In3Ga 97 0.7 1.55 1.55", "98 In3 98 0.7 1.06 0.97", "99 InGa2 99 1.2 1.56 1.56", "100 In3Ga 105 3.0 0.87 none", "101 InGa2 130 1.6 0.99 1.42", "102 In2Ga 102 1.3 1.44 1.44", "103 In2Ga 103 0.9 3.53 3.19", "104 In2Ga 130 1.8 1.12 none", "105 In2Ga2 105 0.9 0.87 0.78", "106 In4 106 0.5 1.46 1.41", "107 In2Ga 107 1.1 1.92 1.92", "109 In2Ga2 109 0.5 0.76 0.73", "110 In3 110 1.5 1.01 0.00", "111 In3 111 0.8 1.34 1.31", "112 In3Ga 112 0.7 2.79 2.79", "113 In2Ga 113 1.8 0.90 0.90", "114 In4 114 0.5 1.26 1.26", "115 In2Ga2 115 1.3 0.67 0.67", "116 In3Ga 116 1.2 0.64 0.64", "117 In3Ga 117 1.5 2.25 2.25", "118 In2Ga 118 0.8 2.71 2.71", "119 In2Ga 119 1.0 1.21 1.17", "120 In4 85 2.4 0.31 0.43", "121 In2Ga 121 0.5 1.92 1.88", "122 In4 122 1.2 1.45 0.68", "123 In2Ga2 123 1.0 1.51 1.51", "124 In3Ga 124 0.8 1.18 1.14", "125 In3 125 1.1 1.49 1.48", "126 In3 126 1.5 1.63 1.33", "127 In4 116 1.6 0.64 none", "128 In3Ga 128 0.9 1.88 1.88", "130 Ga3 130 1.1 1.12 0.47", "131 In4 131 0.8 2.53 2.27", "132 In3Ga 105 2.3 0.87 none", "133 In2Ga 133 0.9 1.55 1.55", "134 In2Ga 134 0.6 3.08 2.99", "135 In3Ga 135 0.4 1.19 1.19", "136 In2Ga 136 0.9 1.39 1.39", "137 In3Ga 137 0.6 1.54 1.54", "138 In4 138 0.9 1.74 1.74", "139 In3Ga 139 0.9 2.60 2.60", "140 In3 140 1.0 1.49 1.49", "141 In3Ga 141 1.6 1.13 1.13", "142 In3Ga 142 1.2 1.02 0.99", "143 In4 143 1.1 1.45 1.45", "144 In3Ga 144 0.7 2.86 2.76", "145 In3 156 2.2 0.31 1.09", "146 In3Ga 146 0.5 1.06 0.90", "147 In4 147 0.8 1.77 1.77", "148 In4 148 0.5 1.65 1.65", "149 In3 149 1.1 1.78 1.78", "150 In4 150 1.3 1.10 0.83", "151 In3Ga 151 1.5 1.89 1.89", "152 In2Ga 142 2.9 1.04 4.57", "153 In3Ga 153 0.9 1.35 0.93", "154 In2Ga 154 1.0 2.03 1.22", "155 In2Ga 155 0.8 3.27 3.17", "156 In4 156 1.0 0.36 0.08", "157 In4 111 1.7 1.59 1.88", "158 In4 158 0.5 2.23 2.23", "159 In2Ga 159 0.7 1.96 1.92", "160 In3Ga 142 2.4 1.55 1.90", "161 In3 161 0.3 1.74 1.74", "162 InGa 162 0.6 2.42 1.40", "163 In3Ga 170 2.2 0.23 none", "164 In4 164 0.5 1.39 0.46", "165 In3Ga 165 0.8 1.67 1.67", "167 In2Ga 167 1.4 1.41 1.22", "168 In2Ga 168 0.4 1.34 1.30", "169 In3 82 1.8 0.64 none", "170 In3Ga 170 1.3 0.24 0.22", "171 In4 171 0.3 2.23 2.23", "172 In3Ga 172 0.4 1.83 1.83", "173 In3Ga 82 2.3 0.31 1.08", "174 In2Ga2 170 2.4 0.23 none", "175 In3Ga 175 1.4 1.66 1.60", "176 In4 176 0.8 1.12 1.07", "177 In2Ga 177 1.2 2.11 2.11", "178 In3Ga 178 0.5 2.75 2.75", "179 In4 179 0.5 1.64 1.42"], "after_a_plain_relaxation": {"mean_eV": 1.52, "standard_deviation_eV": 0.7, "mean_by_metals_eV": {"In2Ga2": "1.02 at 7 sites", "In3": "1.28 at 14 sites", "In3Ga": "1.46 at 32 sites", "InGa2": "1.54 at 4 sites", "In4": "1.57 at 24 sites", "In2Ga": "1.81 at 25 sites"}}}, "cell's_gap_eV": {"r²SCAN": 1.32, "HSE06": 2.29, "DD-PBE0": 3.03, "HISS": 3.22, "HSE06, relaxed": 2.32}, "lowest_at_charge_+2": [{"site": "O 110 (In3)", "its_metals_in_the_perfect_film_(and_how_many_O_each_has)": "In at 2.07 Å (6 O), In at 2.09 Å (6 O), In at 2.19 Å (6 O)", "film's_change": {"furthest_move": "O by 1.62 Å", "move_over_0.5_Å": "17 O, 6 In and 5 Ga", "bonds_broken": "14 In–O and 4 Ga–O", "bonds_made": "13 In–O and 4 Ga–O"}, "formation_energy_eV": {"r²SCAN": 1.13, "DD-PBE0": 1.73}, "notes": ["Here or in a minimum beside it the film itself has relaxed for good, for which 0.50 eV, from the search, was added to every method's energy."]}, {"site": "O 85 (In2Ga)", "its_metals_in_the_perfect_film_(and_how_many_O_each_has)": "Ga at 1.90 Å (5 O), In at 2.13 Å (6 O), In at 2.18 Å (6 O)", "film's_change": {"furthest_move": "Ga by 1.21 Å", "move_over_0.5_Å": "3 Ga, 10 O and 1 In", "bonds_broken": "8 In–O and 4 Ga–O", "bonds_made": "6 In–O and 4 Ga–O"}, "formation_energy_eV": {"r²SCAN": 1.2}, "notes": ["Here or in a minimum beside it the film itself has relaxed for good, for which 0.21 eV, from the search, was added to every method's energy."]}, {"site": "O 156 (In4)", "its_metals_in_the_perfect_film_(and_how_many_O_each_has)": "In at 2.09 Å (6 O), In at 2.13 Å (5 O), In at 2.24 Å (6 O), In at 2.25 Å (6 O)", "film's_change": {"furthest_move": "O by 1.44 Å", "move_over_0.5_Å": "6 O, 1 Ga and 1 In", "bonds_broken": "2 In–O and 3 Ga–O", "bonds_made": "4 In–O and 2 Ga–O"}, "atoms_within_3.5_Å_xyz": "O -0.58 -0.57 1.38; O 2.05 0.13 -0.32; In 1.30 -1.40 0.91; O -0.55 -0.28 -2.05; In -1.64 -1.24 -0.61; In 0.51 1.59 -1.64; O -0.73 2.35 0.01; In -1.87 1.16 1.47; O -3.07 -0.11 0.26; O -0.72 -3.06 -0.45; Ga 2.66 -1.02 -1.88; O 2.31 -2.51 -0.66", "formation_energy_eV": {"r²SCAN": 1.21, "HSE06": 1.3, "DD-PBE0": 1.96, "HISS": 2.27, "HSE06, relaxed": 1.38}}], "lowest_at_charge_0,_from_228_starts": [{"site": "O 145 (In3)", "trapped_electrons": {"of_the_highest_filled_level": "In with 4 O has 17% (and gains 0.55 e), In with 4 O has 17% (and gains 0.54 e)", "closest_of_those_metals": "In–In at 2.68 Å, against 3.05 in the perfect film"}, "film's_change": {"furthest_move": "O by 0.48 Å"}, "atoms_within_3.5_Å_xyz": "In -0.70 -1.16 -1.28; In -0.94 -0.98 1.38; O 0.64 0.13 2.35; In 1.27 1.80 1.10; O 2.70 0.57 -0.09; O -1.39 0.72 -2.28; O -0.15 2.78 -0.15; Ga -1.68 2.20 -1.22; O 0.62 -1.18 -2.88; O -0.19 -3.16 -0.60; O -2.64 1.84 0.42; In 2.45 -0.17 -2.13", "formation_energy_eV": {"r²SCAN": 2.47, "HSE06": 2.27, "DD-PBE0": 2.29, "HISS": 2.7, "HSE06, relaxed": 2.27}}, {"site": "O 124 (In3Ga)", "trapped_electrons": {"of_the_highest_filled_level": "In with 4 O has 23% (and gains 0.75 e), In with 5 O has 11% (and gains 0.31 e)", "closest_of_those_metals": "In–In at 2.85 Å, against 3.17 in the perfect film"}, "film's_change": {"furthest_move": "O by 0.85 Å", "move_over_0.5_Å": "1 O", "bonds_broken": "1 In–O", "bonds_made": "1 In–O"}, "formation_energy_eV": {"r²SCAN": 2.81, "HSE06": 2.6, "DD-PBE0": 2.64, "HISS": 3.07, "HSE06, relaxed": 2.59}}], "level_(+2/0)_from_the_conduction_edge_eV": {"r²SCAN": 0.67, "HSE06": 0.6, "DD-PBE0": 0.28, "HISS": 0.35, "HSE06, relaxed": 0.58}, "methods_agree_on_its_sign": true, "notes": ["In the search, the defect was undone at 71 minima of charge +2, and gains of up to 0.50 eV were added back at 168 of all 541."], "run_times": ["rough r²SCAN relaxations of a search, in our DFT code, 128 runs (179 atoms): 170 to 2,651 s each on 4 vCPUs (AMD EPYC, Intel Xeon).", "relaxations with a learned potential, and not DFT, 2 runs (179 atoms): 93 to 112 s each on one shared H100.", "anneals by molecular dynamics, and relaxations with a learned potential, and not DFT, 2 runs (179 atoms): 226 to 377 s each on one shared H100.", "r²SCAN single points at the search's sites, with the search for lower states, in our DFT code, 7 runs (179 atoms): 48 to 110 s each on one H100.", "r²SCAN relaxation and single point, in our DFT code, 11 runs (179 to 180 atoms): 167 to 882 s each on 8 vCPUs (AMD EPYC, Intel Xeon).", "single points in HSE06, DD-PBE0, HISS, with the search for lower states, in our DFT code, 2 runs (179 atoms): 1,949 to 2,054 s each on 16 vCPUs (AMD EPYC 9755).", "HSE06 relaxation and single point, in our DFT code, 2 runs (179 atoms): 962 to 1,262 s each on 16 vCPUs (AMD EPYC 9755).", "single points in HSE06, DD-PBE0, HISS, with the search for lower states, in our DFT code, 22 runs (179 to 180 atoms): 41 to 62 s each on one H100.", "HSE06 relaxation and single point, in our DFT code, 9 runs (179 to 180 atoms): 24 to 34 s each on one H100.", "rough r²SCAN relaxations of a search, in our DFT code (180 atoms): 46 s on 8 vCPUs (AMD EPYC).", "single points in r²SCAN, HSE06, DD-PBE0, HISS, with the search for lower states, in our DFT code (180 atoms): 147 s on one H100.", "single points in HSE06, with the search for lower states, in our DFT code (180 atoms): 44 s on one H100.", "the whole cell's rough r²SCAN force constants, by finite differences, in our DFT code, 22 runs (179 atoms): 138 to 209 s each on one H100.", "r²SCAN saddle search and single point, in our DFT code, 13 runs (179 atoms): 214 to 918 s each on 8 vCPUs (AMD EPYC, Intel Xeon).", "HSE06 saddle search and single point, in our DFT code, 12 runs (179 atoms): 31 to 39 s each on one H100.", "the molecule O₂ in each method, in our DFT code (2 atoms): 43 s on one H200."]}